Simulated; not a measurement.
{"about": "The threshold displacement energy is the least kinetic energy that one atom of a crystal has to be given for a defect to be left behind. It decides which ions and electrons damage the crystal in plasma etching, ion implantation and electron microscopy, and it depends strongly on the direction of the kick.", "case": "Si, bonded to 4 N, in Si3N4 (β-Si₃N₄ structure), kicked in one direction (about 3° off [−1 0 1 0], 55° from pointing at a bonded neighbour)", "series": ["Displacing Si, bonded to 4 N, in Si3N4 (β-Si₃N₄ structure), as the kick's direction (indexed in hexagonal axes) changes", "Displacing an atom A, bonded to 4 X, in crystals A3X4 of the β-Si₃N₄ structure, with the kick's direction fixed (about 3° off [−1 0 1 0], 55° from pointing at a bonded neighbour), as the crystal changes"], "method": "Born–Oppenheimer molecular dynamics in r²SCAN, in VASP (plane waves to 400 eV, the PAW files Si_GW, N_GW_new, the Γ point alone, no spin, and Gaussian smearing of 0.1 eV), in a cell of 182 atoms at the lattice constants of r²SCAN. One atom of the relaxed crystal is given the kick, and our own velocity Verlet integrator moves the atoms on VASP's forces. Friction on the half of the atoms that lie farthest from the kick stands in for the rest of the crystal. A trajectory ends once every atom is back on a site of its own element, though not necessarily its first one, or once the damage has stopped changing. What is left is then relaxed, and counts as damage if an atom is still out of place and the cell lies over 0.5 eV above the perfect one. The kick is raised in strides of 20%, or more while no atom gets far, and the first stride that leaves damage is halved. Where an atom first went over 1.8 bonds and came back, at under two thirds of the threshold, the kicks 9.5% on either side are tried too.", "limits": "The nuclei are classical and start at rest, with no thermal or zero-point motion, which would blur the threshold. The electrons stay in their lowest state without spin, so excited states and doping play no part. The cell as a whole is neutral, though a vacancy and an interstitial in it can take opposite charges. Damage counts as lasting if it's still there at the end, however small the barrier to its healing, so much of it may not survive at room temperature. A stronger kick doesn't always leave more damage, and a narrow window of damage can be missed between the kicks that were tried, or below them.", "tests_of_the_method": "The cell's size, the friction and the rules for ending a trajectory were tested without DFT, on 180 thresholds in eight classical models of Si, diamond, SiC, GaN, CdTe, quartz and MgO, against longer runs in cells of about 4,000 atoms with no friction, and with the damage relaxed in both. Of the thresholds for any damage, 60% were the same and 86% within 20%, but 8% differed by over a factor of 1.5, and those for a vacancy and an interstitial did about as well. In the same models a search in steps of 9.5% found a lower window of damage in a tenth of the cases, a median 30% lower. The PAW files' errors at short range are from two free atoms' energy in r²SCAN, in VASP at 400 eV, less that with all electrons, in PySCF. Of 24 relaxed vacancy–interstitial pairs that were drawn at random (in Al2O3, AlN, GaAs, Ge, MgO, Si3N4, SiC, SiGe, SiO2), and run for 0.5 ps at about 250 K, 24 lasted. ", "lab_check": "In crystals of this sort these thresholds haven't been checked against measurements. In oxides, the same method's least thresholds for O came out 60% and 72% under two measured ones.", "crystal_in_r²SCAN": {"name": "Si3N4 (β-Si₃N₄ structure)", "axes_in_which_directions_are_indexed_Å": {"a": [7.602, 0.0, 0.0], "b": [-3.801, 6.584, 0.0], "c": [0.0, 0.0, 2.905]}, "volume_per_atom_Å³": 10.39, "masses_Da": {"Si": 28.08, "N": 14.01}, "shortest_distance_between_the_supercell's_images_Å": 13.2, "the_struck_atom's_bonds_Å": {"N": [1.73, 1.73, 1.74, 1.74]}, "the_struck_atom's_Bader_charge": 3.08, "mean_Bader_charges": {"Si": 3.08, "N": -2.31}}, "direction": {"name": "about 3° off [−1 0 1 0], 55° from pointing at a bonded neighbour", "unit_vector": [-0.888, -0.459, -0.025], "atoms_near_its_line": [{"element": "N", "ahead_Å": 0.91, "aside_Å": 1.48}, {"element": "N", "ahead_Å": 0.99, "aside_Å": 1.43}, {"element": "Si", "ahead_Å": 2.64, "aside_Å": 1.52}, {"element": "Si", "ahead_Å": 2.72, "aside_Å": 1.39}, {"element": "N", "ahead_Å": 3.17, "aside_Å": 0.91}]}, "threshold_displacement_energy_in_r²SCAN": {"for_any_lasting_damage": {"eV": 70.8, "between_eV": [67.5, 74.0]}, "for_a_vacancy_and_an_interstitial": {"eV": 70.8, "between_eV": [67.5, 74.0]}, "about": "Each is the middle of the two kicks that it lies between. The second needs an empty site: one that is left over when as many sites as possible are each given an atom of their own, within 0.8 of their shortest bond, or 0.65 for an atom of another element that has a nearer site. The second is usually sought up to three times the first, or 153 eV. The first also counts switched bonds and swapped atoms, if they cost over 0.5 eV. Either counts damage among any of the crystal's elements, and not only the struck one."}, "kicks_tried_in_r²SCAN": [{"kick_eV": 11.9, "outcome": "no damage: the crystal healed", "farthest_move_of_the_struck_atom_Å": 1.16, "most_kinetic_energy_of_another_atom_eV": 0.9, "fs": 102, "steps": 35, "drift_in_energy_as_percent_of_the_kick": 0.8}, {"kick_eV": 14.3, "outcome": "no damage: the crystal healed", "farthest_move_of_the_struck_atom_Å": 1.36, "most_kinetic_energy_of_another_atom_eV": 1.3, "fs": 106, "steps": 39, "drift_in_energy_as_percent_of_the_kick": 0.8}, {"kick_eV": 17.2, "outcome": "no damage: the crystal healed", "farthest_move_of_the_struck_atom_Å": 1.54, "most_kinetic_energy_of_another_atom_eV": 1.6, "fs": 88, "steps": 34, "drift_in_energy_as_percent_of_the_kick": 0.6}, {"kick_eV": 20.6, "outcome": "no damage: the crystal healed", "farthest_move_of_the_struck_atom_Å": 1.71, "most_kinetic_energy_of_another_atom_eV": 2.1, "fs": 102, "steps": 40, "drift_in_energy_as_percent_of_the_kick": 1.1}, {"kick_eV": 24.8, "outcome": "no damage: the crystal healed", "farthest_move_of_the_struck_atom_Å": 1.87, "most_kinetic_energy_of_another_atom_eV": 2.7, "fs": 120, "steps": 51, "drift_in_energy_as_percent_of_the_kick": 0.9}, {"kick_eV": 29.7, "outcome": "no damage: the crystal healed", "farthest_move_of_the_struck_atom_Å": 2.04, "most_kinetic_energy_of_another_atom_eV": 3.4, "fs": 128, "steps": 63, "drift_in_energy_as_percent_of_the_kick": 0.9}, {"kick_eV": 35.7, "outcome": "no damage: the crystal healed", "farthest_move_of_the_struck_atom_Å": 2.56, "most_kinetic_energy_of_another_atom_eV": 4.2, "fs": 194, "steps": 87, "drift_in_energy_as_percent_of_the_kick": 0.4}, {"kick_eV": 42.8, "outcome": "no damage: the crystal healed", "farthest_move_of_the_struck_atom_Å": 2.8, "most_kinetic_energy_of_another_atom_eV": 5.0, "fs": 174, "steps": 87, "drift_in_energy_as_percent_of_the_kick": 0.2}, {"kick_eV": 51.4, "outcome": "no damage: the crystal healed", "farthest_move_of_the_struck_atom_Å": 3.28, "most_kinetic_energy_of_another_atom_eV": 5.8, "fs": 177, "steps": 101, "drift_in_energy_as_percent_of_the_kick": 0.3}, {"kick_eV": 61.6, "outcome": "no damage: the crystal healed", "farthest_move_of_the_struck_atom_Å": 4.24, "most_kinetic_energy_of_another_atom_eV": 6.6, "fs": 322, "steps": 152, "drift_in_energy_as_percent_of_the_kick": 0.2}, {"kick_eV": 67.5, "outcome": "no damage: the crystal healed", "farthest_move_of_the_struck_atom_Å": 4.66, "most_kinetic_energy_of_another_atom_eV": 7.3, "fs": 537, "steps": 224, "drift_in_energy_as_percent_of_the_kick": 0.5}, {"kick_eV": 74.0, "outcome": "damage (empty sites: 1 Si; atoms between sites or sharing one: 4 Si)", "farthest_move_of_the_struck_atom_Å": 5.61, "most_kinetic_energy_of_another_atom_eV": 8.3, "stored_energy_eV": 16.95, "fs": 486, "steps": 211, "drift_in_energy_as_percent_of_the_kick": 0.0}], "course_of_the_weakest_damaging_kick_in_r²SCAN": {"kick_eV": 74.0, "columns": ["fs", "the struck atom's distance from its site, Å", "its kinetic energy, eV", "the cell's potential energy, eV"], "rows": [[3.5, 0.77, 66.01, 7.76], [5.05, 1.1, 61.73, 11.4], [7.2, 1.53, 55.82, 16.31], [11.25, 2.25, 32.81, 33.6], [16.58, 2.87, 19.67, 28.39], [24.35, 3.65, 15.09, 31.03], [37.54, 4.66, 3.69, 47.77], [54.43, 5.1, 0.12, 52.85], [83.56, 5.33, 0.23, 48.97], [123.54, 5.0, 1.14, 40.43], [184.74, 4.9, 0.89, 37.04], [275.5, 5.61, 0.19, 33.06], [413.92, 5.3, 0.01, 26.82]], "highest_potential_energy": {"eV": 55.09, "as_percent_of_the_kick": 74, "fs": 65.8, "the_struck_atom's_distance_from_its_site_Å": 5.11}, "most_kinetic_energy_of_another_atom": {"element": "N", "eV": 8.25, "fs": 15.7}, "closest_approaches_Å": {"N–N": 2.15, "N–Si": 1.24, "Si–Si": 1.63}, "error_of_the_PAW_files_for_two_free_atoms_that_close_as_percent_of_the_kick": {"N–Si": 0.0, "Si–Si": 0.0}}, "what_it_leaves_in_r²SCAN": {"kick_eV": 74.0, "the_struck_atom_ends": "between sites, 5.3 Å from its start", "empty_sites": [{"element": "Si", "from_the_struck_atom's_site_Å": 0.0}], "atoms_out_of_place": 4, "those_atoms": [{"atom": "the struck Si (number 0)", "moved_Å": 5.29, "nearest_site": "Si", "from_that_site_Å": 0.99, "from_the_nearest_empty_site_or_its_periodic_image_Å": 5.29, "neighbours_Å": [["N", 1.67], ["N", 1.7], ["N", 1.74], ["N", 1.82], ["Si", 2.5], ["Si", 2.5]]}, {"atom": "another Si (number 129)", "moved_Å": 1.82, "nearest_site": "N", "from_that_site_Å": 1.81, "from_the_nearest_empty_site_or_its_periodic_image_Å": 6.52, "neighbours_Å": [["N", 1.73], ["N", 1.74], ["N", 1.81], ["N", 2.02], ["N", 2.24], ["N", 2.26], ["Si", 2.31], ["Si", 2.5]]}, {"atom": "another Si (number 143)", "moved_Å": 0.96, "nearest_site": "Si", "from_that_site_Å": 0.96, "from_the_nearest_empty_site_or_its_periodic_image_Å": 6.1, "neighbours_Å": [["N", 1.67], ["N", 1.7], ["N", 1.74], ["N", 1.81], ["Si", 2.5], ["Si", 2.5]]}, {"atom": "another Si (number 145)", "moved_Å": 0.89, "nearest_site": "Si", "from_that_site_Å": 0.89, "from_the_nearest_empty_site_or_its_periodic_image_Å": 5.48, "neighbours_Å": [["N", 1.67], ["N", 1.7], ["N", 1.71], ["N", 1.93], ["Si", 2.55]]}], "atoms_that_took_a_like_atom's_site": 0, "stored_energy_eV": 16.95, "stored_as_percent_of_the_kick": 23}, "energies_by_method": {"about": "Single points in VASP, without spin, on the r²SCAN structures from the kick of 74.0 eV, each less the perfect cell's energy in the same method. They show how far the methods agree on the energies behind the threshold, and aren't thresholds themselves.", "potential_energy_of_its_highest_frame": {"r²SCAN": {"eV": 55.09}, "PBEsol": {"eV": 50.89, "percent_over_r²SCAN": -7.6}, "RPBE": {"eV": 52.0, "percent_over_r²SCAN": -5.6}, "HSE06": {"eV": 55.14, "percent_over_r²SCAN": 0.1}, "with_other_settings": {"r²SCAN on four k-points": {"eV": 55.1, "percent_over_r²SCAN": 0.0}}, "the_methods_agree_on_its_sign": true}, "energy_stored_in_the_relaxed_damage": {"r²SCAN": {"eV": 16.95}, "PBEsol": {"eV": 15.87, "percent_over_r²SCAN": -6.4}, "RPBE": {"eV": 16.24, "percent_over_r²SCAN": -4.2}, "HSE06": {"eV": 16.83, "percent_over_r²SCAN": -0.7}, "with_other_settings": {"r²SCAN on four k-points": {"eV": 16.95, "percent_over_r²SCAN": 0.0}}, "the_methods_agree_on_its_sign": true}, "spin": "In r²SCAN, a start from parallel moments on the atoms around the damage finds no lower state with spin."}, "projectiles_from_r²SCAN's_threshold_for_any_damage": {"about": "The least energy with which each could hand a free atom of this element 70.8 eV, in one head-on collision. These aren't a real ion's thresholds: it loses energy on its way in and pushes on several atoms at once, but in a compound can hand on more by way of another element's atom.", "ions_eV": {"H": 529.0, "He": 162.0, "B": 88.2, "F": 73.5, "Ar": 73.0, "As": 89.3, "Xe": 122.0}, "electron_keV": 579.0}, "structures": {"about": "Lengths are in Å, positions are Cartesian, and atoms are counted from 0.", "primitive_cell": {"symbols": ["Si", "Si", "Si", "Si", "Si", "Si", "N", "N", "N", "N", "N", "N", "N", "N"], "cell": [[7.6021, 0.0, 0.0], [-3.8011, 6.5836, 0.0], [0.0, 0.0, 2.9051]], "positions": [[-1.592, 5.0628, 2.1788], [5.3931, 1.5208, 0.7263], [3.5885, 3.9102, 0.7263], [0.2125, 2.6735, 2.1788], [1.3795, 5.431, 2.1788], [2.4215, 1.1527, 0.7263], [0.0, 4.3891, 2.1788], [3.8011, 2.1945, 0.7263], [2.3935, 0.2036, 2.1788], [1.4075, 6.38, 0.7263], [-2.428, 4.6126, 0.7263], [6.229, 1.9711, 2.1788], [2.7806, 4.409, 2.1788], [1.0204, 2.1746, 0.7263]]}, "struck_atom_of_the_primitive_cell": 0, "supercell_in_primitive_vectors": [[2, 1, 0], [1, -1, 1], [1, 0, -4]], "struck_atom_of_the_supercell": {"number": 0, "starts_at": [-1.592, 5.063, 2.179]}, "supercell_after_the_kick_of_74.0_eV": {"symbols": ["Si", "Si", "Si", "Si", "Si", "Si", "N", "N", "N", "N", "N", "N", "N", "N", "Si", "Si", "Si", "Si", "Si", "Si", "N", "N", "N", "N", "N", "N", "N", "N", "Si", "Si", "Si", "Si", "Si", "Si", "N", "N", "N", "N", "N", "N", "N", "N", "Si", "Si", "Si", "Si", "Si", "Si", "N", "N", "N", "N", "N", "N", "N", "N", "Si", "Si", "Si", "Si", "Si", "Si", "N", "N", "N", "N", "N", "N", "N", "N", "Si", "Si", "Si", "Si", "Si", "Si", "N", "N", "N", "N", "N", "N", "N", "N", "Si", "Si", "Si", "Si", "Si", "Si", "N", "N", "N", "N", "N", "N", "N", "N", "Si", "Si", "Si", "Si", "Si", "Si", "N", "N", "N", "N", "N", "N", "N", "N", "Si", "Si", "Si", "Si", "Si", "Si", "N", "N", "N", "N", "N", "N", "N", "N", "Si", "Si", "Si", "Si", "Si", "Si", "N", "N", "N", "N", "N", "N", "N", "N", "Si", "Si", "Si", "Si", "Si", "Si", "N", "N", "N", "N", "N", "N", "N", "N", "Si", "Si", "Si", "Si", "Si", "Si", "N", "N", "N", "N", "N", "N", "N", "N", "Si", "Si", "Si", "Si", "Si", "Si", "N", "N", "N", "N", "N", "N", "N", "N"], "cell": [[11.4032, 6.5836, 0.0], [11.4032, -6.5836, 2.9051], [7.6021, 0.0, -11.6204]], "positions": [[-6.49, 3.08, 2.1], [5.39, 1.52, 0.72], [3.57, 3.9, 0.73], [0.23, 2.71, 2.15], [1.28, 5.34, 2.15], [2.42, 1.14, 0.71], [0.06, 4.3, 2.14], [3.8, 2.18, 0.72], [2.42, 0.19, 2.18], [1.44, 6.4, 0.75], [-2.48, 4.49, 0.62], [6.23, 1.97, 2.16], [2.85, 4.46, 2.18], [1.02, 2.11, 0.69], [5.95, 5.06, -6.59], [12.99, 1.56, -8.01], [11.17, 3.91, -8.0], [7.83, 2.68, -6.56], [8.93, 5.38, -6.54], [10.01, 1.16, -8.01], [7.55, 4.36, -6.49], [11.39, 2.18, -7.99], [10.01, 0.21, -6.52], [8.94, 6.26, -7.99], [5.0, 4.58, -7.82], [13.81, 2.0, -6.55], [10.37, 4.39, -6.53], [8.62, 2.12, -7.98], [6.0, 5.08, -3.63], [13.01, 1.61, -5.07], [11.17, 3.92, -5.08], [7.81, 2.7, -3.64], [8.97, 5.46, -3.66], [10.02, 1.18, -5.08], [7.59, 4.4, -3.63], [11.4, 2.2, -5.07], [9.99, 0.22, -3.63], [9.02, 6.39, -5.12], [5.14, 4.64, -5.06], [13.81, 2.02, -3.6], [10.37, 4.42, -3.63], [8.62, 2.18, -5.08], [6.01, 5.03, -0.74], [12.99, 1.58, -2.14], [11.18, 3.93, -2.18], [7.82, 2.67, -0.72], [8.97, 5.44, -0.75], [10.01, 1.18, -2.15], [7.61, 4.38, -0.74], [11.39, 2.21, -2.18], [10.03, 0.21, -0.73], [9.01, 6.39, -2.2], [5.17, 4.6, -2.18], [13.83, 2.0, -0.69], [10.38, 4.43, -0.73], [8.62, 2.18, -2.18], [5.98, 4.96, 2.16], [13.0, 1.54, 0.77], [11.19, 3.93, 0.73], [7.83, 2.64, 2.17], [8.94, 5.41, 2.12], [10.04, 1.14, 0.76], [7.59, 4.35, 2.16], [11.41, 2.22, 0.74], [10.01, 0.2, 2.19], [8.98, 6.37, 0.7], [5.18, 4.57, 0.7], [13.84, 1.98, 2.23], [10.38, 4.48, 2.19], [8.63, 2.17, 0.72], [13.61, 4.97, -6.51], [20.58, 1.54, -7.92], [18.78, 3.9, -8.0], [15.43, 2.63, -6.55], [16.55, 5.41, -6.5], [17.62, 1.1, -7.92], [15.21, 4.35, -6.53], [19.0, 2.22, -8.02], [17.56, 0.26, -6.54], [16.31, 6.43, -7.99], [12.79, 4.55, -7.97], [21.25, 2.01, -6.38], [18.03, 4.5, -6.54], [16.23, 2.2, -8.01], [13.62, 5.05, -3.61], [20.29, 1.32, -5.09], [18.75, 3.85, -5.08], [15.41, 2.69, -3.61], [16.59, 5.44, -3.61], [17.48, 1.06, -5.14], [15.22, 4.4, -3.61], [18.83, 2.18, -5.03], [17.56, 0.2, -3.62], [16.59, 6.37, -5.07], [12.77, 4.58, -5.06], [21.27, 2.01, -3.79], [18.04, 4.47, -3.64], [16.14, 2.18, -5.06], [13.62, 5.06, -0.72], [20.6, 1.55, -2.25], [18.79, 3.91, -2.17], [15.43, 2.67, -0.7], [16.59, 5.43, -0.72], [17.62, 1.15, -2.19], [15.21, 4.39, -0.71], [19.0, 2.2, -2.17], [17.6, 0.22, -0.72], [16.62, 6.38, -2.17], [12.78, 4.6, -2.17], [21.45, 1.97, -0.78], [17.99, 4.41, -0.73], [16.22, 2.19, -2.16], [13.62, 5.06, 2.16], [20.61, 1.53, 0.7], [18.82, 3.92, 0.72], [15.42, 2.66, 2.2], [16.59, 5.41, 2.16], [17.64, 1.16, 0.72], [15.2, 4.38, 2.23], [19.02, 2.2, 0.73], [17.59, 0.17, 2.16], [16.62, 6.38, 0.73], [12.78, 4.62, 0.73], [21.46, 1.93, 2.15], [17.92, 4.34, 2.14], [16.22, 2.16, 0.74], [21.21, 5.11, -6.61], [28.23, 1.53, -8.01], [26.47, 3.85, -8.09], [21.94, 2.95, -5.09], [24.19, 5.57, -6.53], [25.28, 1.06, -8.0], [22.82, 4.44, -6.52], [26.61, 2.12, -7.96], [25.24, 0.1, -6.55], [24.26, 6.4, -8.0], [20.37, 4.63, -8.0], [29.11, 1.85, -6.56], [25.36, 4.18, -6.55], [23.91, 2.15, -8.0], [21.19, 5.11, -3.56], [28.29, 1.63, -5.11], [26.42, 3.84, -5.08], [23.88, 3.09, -3.54], [24.17, 5.58, -3.61], [25.95, 0.62, -5.09], [22.8, 4.45, -3.64], [26.63, 2.15, -5.1], [25.27, 0.11, -3.61], [24.31, 6.44, -5.07], [20.55, 4.42, -5.09], [29.09, 1.89, -3.63], [25.33, 4.18, -3.58], [23.66, 2.4, -5.08], [21.23, 5.07, -0.7], [28.24, 1.5, -2.18], [26.43, 3.88, -2.13], [23.03, 2.67, -0.73], [24.2, 5.44, -0.69], [25.29, 1.08, -2.17], [22.83, 4.39, -0.79], [26.64, 2.17, -2.21], [25.21, 0.18, -0.72], [24.26, 6.42, -2.15], [20.38, 4.62, -2.16], [29.05, 1.96, -0.73], [25.59, 4.39, -0.71], [23.92, 2.16, -2.15], [21.19, 5.05, 2.27], [28.2, 1.52, 0.73], [26.39, 3.91, 0.75], [23.02, 2.69, 2.18], [24.17, 5.44, 2.22], [25.22, 1.15, 0.73], [22.81, 4.39, 2.13], [26.61, 2.19, 0.71], [25.23, 0.19, 2.16], [24.24, 6.4, 0.74], [20.39, 4.63, 0.71], [29.04, 1.97, 2.18], [25.58, 4.41, 2.19], [23.83, 2.17, 0.71]]}}, "run_times": ["r²SCAN relaxation of the crystal's own cell in VASP (14 atoms): 129 s on 16 vCPUs (Intel Xeon).", "r²SCAN relaxation in VASP (182 atoms): 429 s on 32 vCPUs (AMD EPYC).", "a leg of a r²SCAN trajectory in VASP, 29 runs (182 atoms): 282 to 3,754 s each on 32 vCPUs (AMD EPYC, Intel Xeon).", "r²SCAN relaxation after a trajectory, in VASP (182 atoms): 1,009 s on 32 vCPUs (Intel Xeon).", "single points in VASP (r²SCAN, PBEsol, RPBE), 3 runs (182 atoms): 367 to 2,126 s each on 32 vCPUs (AMD EPYC, Intel Xeon).", "single point in VASP (r²SCAN), 4 runs (182 atoms): 256 to 500 s each on 32 vCPUs (AMD EPYC).", "single points in VASP (r²SCAN, HSE06), 3 runs (182 atoms): 1,163 to 1,336 s each on 32 vCPUs (AMD EPYC, Intel Xeon).", "r²SCAN single point in VASP, with Bader's charges by critic2 (182 atoms): 214 s on 32 vCPUs (AMD EPYC)."]}